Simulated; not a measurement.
{"formula": "RbBeSnCl5", "space_group": "C2/c", "property": "effective masses", "method": {"name": "r²SCAN+rVV10 without spin–orbit coupling or phonons, as the bare bands' conductivity masses, averaged over each edge's carriers at 300 K", "program": "The DFT code and BoltzTraP2 26.3.1", "known_error": "In our tests against HSE06 with spin–orbit coupling, r²SCAN's mean masses were 8% off for the electrons of 12 semiconductors and 13% off for the holes of nine, which were mostly too light."}, "notes": ["A carrier's mass is the harmonic mean over directions.", "The distance to the next band is the least at one k-point, among the states within 0.1 eV of the edge.", "Spin–orbit coupling on its heavy atoms can change the masses markedly.", "Coordinates of k are in the reciprocal axes of the conventional cell.", "The remaining notes are on the crystal's structure and ground state.", "The gap of a halide in r²SCAN+rVV10 is typically 25 to 35% too narrow, by our tests."], "structure": {"cell": {"a": 8.85, "b": 12.005, "c": 9.508, "beta": 115.33}, "sites": [["Rb", "4e", 0, 0.362, 0.25], ["Be", "4e", 0, 0.6905, 0.25], ["Sn", "4a", 0, 0, 0], ["Cl", "4e", 0, 0.1037, 0.25], ["Cl", "8f", 0.1162, 0.2151, 0.6479], ["Cl", "8f", 0.1667, 0.4082, 0.9243]], "relaxed_in": "r²SCAN+rVV10", "starting_structure": "a calculated one from the Alexandria database"}, "values": {"electron_mass_mₑ": 1.6, "electron_masses_by_direction_mₑ": {"along b": 1.2, "at 10° from [10−1]": 1.5, "at 6° from [101]": 2.9}, "electron_density_of_states_mass_mₑ": 1.6, "effective_density_of_conduction_states_at_300_K_per_cm3": 5.1e+19, "conduction_bottom_at": "Γ", "distance_to_the_next_conduction_band_eV": 0.16, "hole_mass_mₑ": 1.2, "hole_masses_by_direction_mₑ": {"at 3° from c": 0.58, "along b": 1.8, "at 3° from the normal to the bc plane": 3.4}, "hole_density_of_states_mass_mₑ": 1.4, "effective_density_of_valence_states_at_300_K_per_cm3": 4e+19, "valence_top_at": "zone-boundary point k = (0, 1, 0)", "distance_to_the_next_valence_band_eV": 0.59}, "ground_state": {"method": "r²SCAN+rVV10", "program": "dft", "energy_above_hull_meV_per_atom": 75, "magnetic_order": "none"}, "run_times": {"this_property": ["r²SCAN+rVV10 single point with band energies, 5 runs (16 atoms, 3×3×3 k-mesh): from 12 s (bands at 44 k-points) to 34 s (bands at 320 k-points) on 16 vCPUs (Intel Xeon), summing to 2.1 min.", "BoltzTraP2, band interpolation and Boltzmann transport (16 atoms, 4 bands, 556 irreducible k-points): 4 s on 4 vCPUs (AMD EPYC).", "Together these used 33 vCPU-minutes."]}}